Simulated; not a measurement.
{"formula": "Li2BaNpF8", "space_group": "C2", "property": "Mössbauer parameters", "of": {"nucleus": "237Np"}, "method": {"name": "r²SCAN", "program": "dft", "known_error": "In our tests its isomer shifts missed 6 measured ones by 6 mm/s on average, of a range of 92."}, "notes": ["The parameters are for atoms at rest. They are calculated with harder PAW data than usual. Velocities are for the γ ray of 59.54 keV. They are calculated without the U, on the structure and in the magnetic order that r²SCAN+U gave. The coupling is eQVzz, for the ground level's tabulated quadrupole moment Q of +3886 mb (Stone, IAEA, INDC(NDS)-0833, 2021).", "The isomer shift is against NpAl₂, from the density at the nucleus by a straight line that is fitted to the measured shifts of 6 sites. So few sites, of which only one is in a metal, make the known error itself unsure. The one of Np(VI) was missed by 16 mm/s when it was left out of the fit. We haven't compared this nucleus's calculated couplings with measured ones.", "Spin–orbit coupling is left out, which can move the gradients at and beside Np. In our tests it moved some heavy elements' by next to nothing, and Bi's in Bi₂Se₃ by over half.", "The gradients are those of the magnetic state, whose order, uneven filling of the orbitals or slight distortion can give a site a gradient or an asymmetry that the structure's symmetry forbids.", "The remaining notes are on the crystal's structure and ground state.", "The ground state's moments on neptunium are the spins alone, without the orbital moments that spin–orbit coupling brings. The real moments on neptunium, and their order, may be quite different, or they may vanish.", "With spin–orbit coupling a gap in r²SCAN+U is usually too narrow, so it needn't be nearer the real one than the gap without.", "r²SCAN+U can choose the wrong magnetic order, or give one to a crystal that really has none."], "caution": "The crystal's structure or ground state is in some doubt; see the notes after the results.", "structure": {"cell": {"a": 7.489, "b": 11.89, "c": 5.274, "beta": 134.09}, "sites": [["Li", "2a", 0, 0, 0], ["Li", "2b", 0, 0.2382, 0.5], ["Ba", "2a", 0, 0.494, 0], ["Np", "2b", 0, 0.7471, 0.5], ["F", "4c", 0.1158, 0.9019, 0.8468], ["F", "4c", 0.1649, 0.3054, 0.3826], ["F", "4c", 0.2214, 0.6789, 0.0516], ["F", "4c", 0.2278, 0.5864, 0.6052]], "relaxed_in": "r²SCAN+U (U = 1 eV on Np)", "starting_structure": "a calculated one from the Alexandria database"}, "values": {"sites": {"Np": {"isomer_shift_mm_per_s": -6, "quadrupole_coupling_mm_per_s": null}}}, "ground_state": {"method": "r²SCAN+U", "program": "dft", "energy_above_hull_meV_per_atom": 22, "magnetic_order": "ferromagnetic", "kind_of_order_is_decided_in_this_method": false}, "notes_on_the_results": {"notes": ["At Np the calculation gives a quadrupole coupling eQVzz of −16.80 mm/s, from Vzz = −8.58 along b and η = 0.87, with Vzz in 10²¹ V/m².", "No quadrupole coupling is given as a value, since the f shell may be partly filled, and this calculation can't be relied on for which of its orbitals are filled.", "No hyperfine field is given, since at Np it usually comes mostly from the 5f electrons' orbital moment, which needs spin–orbit coupling.", "The remaining notes are on the crystal's structure and ground state.", "The magnetic order is undecided, since the lowest states are too close to rank with confidence.", "The electrons with a U may settle in several states, and this is the lowest that a search found in this cell. An order of f orbitals can distort a crystal far more here than it really does."]}, "run_times": {"this_property": ["r²SCAN single point (12 atoms, 60 k-points, spin-polarised): 61 s on 4 vCPUs (Intel Xeon).", "r²SCAN single point (12 atoms, 245 k-points, spin-polarised): 55 s on 16 vCPUs (Intel Xeon).", "r²SCAN single point with electric field gradients (12 atoms, 245 k-points, spin-polarised, 800 eV cutoff): 76 s on 16 vCPUs (Intel Xeon).", "Together these used 39 vCPU-minutes."]}}